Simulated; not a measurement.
{"film": "amorphous In–Zn oxide (In:Zn = 1:1)", "defect": "an oxygen vacancy", "series": "Oxygen vacancies in amorphous In–Zn oxide (In:Zn = 1:1), from site to site", "method": "Plane-wave PAW DFT in our DFT code, at the one k-point (¼, ¼, ¼) and at the film's own fixed lattice. r²SCAN found the structures, with the middle of a smooth cutoff at 330 eV in the searches and then at 540 eV. HSE06, DD-PBE0 and HISS are single points at those structures, at 510 eV. DD-PBE0 has 1/ε∞ = 0.248 of exact exchange, by the film's calculated ε∞, and HISS is a double range-separated hybrid. An even number of electrons was relaxed without spin, and then tested for a lower magnetic state in r²SCAN, but in the hybrids only at saddles with a narrow gap. \"HSE06, relaxed\" is no single point, but has each structure converged again in HSE06. At each charge DFT relaxed starting structures about the site, and for a full shell that stayed there a learned potential proposed more. The lowest form at the site was taken, which needn't be the lowest in the cell. Where hops were searched, it then settled, step by step, into any lower minimum that it reaches with its electrons kept, either over less than 0.2 eV or, if that minimum is no hop away, by a way no higher than its lowest hop. Values are for the settled form unless they say otherwise. A vacancy lies at that O site of the perfect film which is left over when all O are matched to those by the least movement, so it can move while trapped electrons stay on some of the same metals. An ionised one often settles at another site, and its main level then includes that move. Annealing, which wasn't done, would let an ionised one find lower sites and the glass close up further about it, and so raise its levels. A formation energy has the Fermi level at the conduction edge, counts O from ½O₂ and H from ½H₂ at rest, and has Kumagai and Oba's correction for a charge's images. A level (q/q′) is the Fermi level at which those charges tie. Levels are counted from the same method's conduction edge in the perfect cell, with its atoms at rest, so a negative one is in the gap and a positive one in the band. That edge is at Γ, from a 2×2×2 mesh. Electrons that spread over more than a quarter of the atoms are the band's, and give no value. Atoms' shares and charges, lengths and harmonic wavenumbers are r²SCAN's. A free energy adds the ideal gas and three modes for each atom that comes or goes, and no other change in the film's vibrations or edges. To see whether the glass itself had relaxed, each full shell's form was undone, with any missing O put back in the best of up to 25 holes. A form one hop away wasn't, and may include such a gain. It's the end of one of the lowest few hops, and others may end lower. In, Ga and Zn count as bonded to O within 2.65, 2.35 and 2.5 Å, and to H within 2.45, 2.2 and 2.25. A bond to O is broken or made if it passes that by 0.15 Å on both sides. Coordinates are in Å from the O, the vacant site, the H or the middle of two H.", "film's_making": "The film is modelled by 7 cubic, periodic and stoichiometric cells of 162 atoms, with no surface and no hydrogen of their own. A learned potential cooled each from a melt, at 10 K/ps from 1,900 to 700 K, at no pressure. 5 more of this film's cells were dropped for beginning to crystallise. r²SCAN relaxed the cells to zero pressure, though a cube keeps a shear stress of about 1 GPa, and aged them: it put a vacancy (neutral, and +2) or a proton at each O, or a hydride beside each metal atom, relaxed, undid that and relaxed again, and kept any form that was over 0.04 eV lower with no O–O or metal–metal bond. A wider search can still find lower ones. A sputtered or ALD film isn't made so, and its structure may differ.", "known_errors": "At 34 sites r²SCAN's search was repeated with twice the effort and another seed. Of their 60 forms, 49 kept their energy within 0.05 eV. Seven came out lower, by up to 0.4 eV (about 30% of r²SCAN's gap), and four higher, by up to 0.75. Forms in five compositions were relaxed again in cells eight times as large, in r²SCAN at the lower cutoff and with no new search. Some bare vacancies then gave their electrons to the band, and fell by 0.4 to 1.5 eV (30% of r²SCAN's gap or more), so the small cell can hold forms that a film wouldn't. They were all three neutral ones whose filled level lay within 0.3 eV of the conduction edge, three of 13 from there to 0.7, and seven of nine at +1 within 0.6, but none of 13 deeper forms. With electrons kept at the defect, 39 levels moved by 0.05 eV (root mean square; 4% of that gap), and 81 formation energies by 0.06, but 20 others, in which more than five atoms move over 0.5 Å, by 0.18 (15%). At the same structures, 16 r²SCAN levels differed in VASP by 0.04 eV, and 40 formation energies by 0.07 (root mean squares; 3 and 5% of the gap). From each method's conduction edge, 29 levels lay on average 0.57 eV higher in r²SCAN than in the RPA with G₀W₀'s edge, and 0.40 higher in HSE06 (19 and 14% of G₀W₀'s gap). DD-PBE0's and HISS's differed from the RPA's by 2 and 5% of it (root mean squares), though their gaps are 17% wider. Where the ionised vacancy barely stays at its site, how far it settles depends on the search. ", "lab_check": "We found no measured thermodynamic level or formation energy of this defect in an amorphous film, so those and their trends with composition are unchecked. In crystalline ZnO, each method makes the vacancy deep, with no stable +1 charge, as is observed. Its filled level's depth there was 32% (1.0 eV) less than its absorption peak's energy in HSE06, which misses our bar of 0.8 eV, and 9 to 11% less in DD-PBE0 and HISS. With no bar set, 53 neutral vacancies' filled levels in amorphous InGaZnO₄ were compared with the mean optical depths of states in two sorts of transistor, which were put down to vacancies only by comparison with DFT. On average HSE06's were 17 and 31% too shallow, DD-PBE0's 36 and 13% too deep, and HISS's within 15%. HSE06's gap of amorphous InGaZnO₄ is 21% under measured ones, and DD-PBE0's and HISS's are 8 to 9% over.", "cell": {"atoms": "In36 Zn36 O90", "side_Å": 12.68, "film's_density_g/cm³": 6.32}, "site": "cell 3, site 153 (In3Zn), an O that was chosen at random, apart from its cell's others", "that_O_in_the_perfect_film": {"its_metals_(and_how_many_O_each_has)": "Zn at 2.05 Å (4 O), In at 2.12 Å (5 O), In at 2.17 Å (5 O), In at 2.42 Å (5 O)", "Bader_charge_e": -1.28, "electron's_potential_energy_over_the_mean_at_O_eV": -0.38, "atoms_within_3.5_Å_xyz": "O 0.00 0.00 0.00; Zn 0.55 1.92 0.47; In -1.54 -0.04 1.46; In 1.80 -0.93 -0.77; In -1.40 -1.33 -1.45; O -2.39 1.60 0.31; O -1.95 -2.10 0.45; O 0.48 -1.92 -2.13; O 0.19 2.60 -1.45; O 2.13 0.11 2.26; O 2.25 0.64 -2.05; O 1.79 -2.57 0.56; Zn 0.47 1.43 -2.98; O -0.79 0.39 3.34; O -2.96 -0.14 -1.84"}, "cell's_gap_eV": {"r²SCAN": 0.83, "HSE06": 1.87, "DD-PBE0": 2.53, "HISS": 2.76, "HSE06, relaxed": 1.94}, "calculated_static_permittivity_in_the_correction": 14.6, "charges": [{"charge": "+2", "starting_structures": "27, of which 6 went to another place or bonding", "has_settled_at_another_O_site": {"its_metals_(and_how_many_O_each_has)": "In at 2.04 Å (5 O), Zn at 2.10 Å (5 O), In at 2.12 Å (6 O), In at 2.23 Å (6 O)", "Bader_charge_e": -1.27, "electron's_potential_energy_over_the_mean_at_O_eV": -0.21}, "from_the_chosen_site_Å": 4.62, "film's_change": {"furthest_move": "O by 2.68 Å", "move_over_0.5_Å": "10 O, 3 Zn and 3 In", "bonds_broken": "9 In–O and 4 Zn–O", "bonds_made": "7 In–O and 5 Zn–O"}, "atoms_within_3.5_Å_xyz": "O -1.02 1.63 0.08; In 0.02 0.72 -1.87; O 1.83 -0.17 -1.10; Zn 1.78 -1.06 0.79; In 0.41 1.70 1.57; O 0.79 -0.24 2.27; In -1.27 -2.12 -0.18; O -0.91 -1.23 -2.08; O 0.75 -2.69 0.29; O -2.95 -0.85 -0.19; O 2.31 2.17 0.80; O -2.20 1.27 -2.21; O 0.70 2.87 -1.83", "formation_energy_eV": {"r²SCAN": 2.0, "HSE06": 2.04, "DD-PBE0": 2.64, "HISS": 3.04, "HSE06, relaxed": 2.12}, "of_which_the_images'_correction_in_r²SCAN_eV": 0.26, "formation_energy_at_the_chosen_site,_before_it_settles_eV": {"r²SCAN": 2.68, "HSE06": 2.71, "DD-PBE0": 3.32, "HISS": 3.62, "HSE06, relaxed": 2.79}}, {"charge": "+1", "starting_structures": "5, of which 4 gave electrons to the conduction band", "trapped_electrons": {"of_the_highest_filled_level": "In with 4 O has 28% (and gains 0.45 e), In with 4 O has 6% (and gains 0.10 e)", "closest_of_those_metals": "In–In at 3.21 Å, against 3.19 in the perfect film"}, "film's_change": {"furthest_move": "Zn by 1.12 Å", "move_over_0.5_Å": "1 Zn and 2 In", "bonds_broken": "1 In–O and 1 Zn–O", "bonds_made": "2 In–O and 1 Zn–O"}, "trapped_electrons'_Kohn–Sham_level_eV": {"r²SCAN": -0.5, "HSE06": -1.0, "DD-PBE0": -1.63, "HISS": -1.53, "HSE06, relaxed": -1.06}, "formation_energy_eV": {"r²SCAN": 3.27, "HSE06": 3.18, "DD-PBE0": 3.49, "HISS": 3.82, "HSE06, relaxed": 3.22}, "of_which_the_images'_correction_in_r²SCAN_eV": 0.06}, {"charge": "0", "starting_structures": "35, of which 7 gave electrons to the conduction band", "trapped_electrons": {"of_the_highest_filled_level": "In with 3 O has 27% (and gains 0.80 e), In with 4 O has 9% (and gains 0.21 e)", "closest_of_those_metals": "In–In at 2.97 Å, against 3.19 in the perfect film"}, "film's_change": {"furthest_move": "In by 1.09 Å", "move_over_0.5_Å": "2 In, 1 Zn and 1 O", "bonds_broken": "2 In–O and 1 Zn–O", "bonds_made": "2 In–O and 1 Zn–O"}, "atoms_within_3.5_Å_xyz": "In -1.33 0.01 1.43; In -1.46 -1.50 -1.12; Zn 1.13 1.83 1.39; O 0.39 -1.82 -2.08; In 2.24 -1.20 -1.24; O -2.36 1.66 0.27; O 0.27 2.55 -1.50; O 2.07 0.29 2.18; O 2.02 -2.39 0.43; O 2.37 0.64 -2.11; Zn 0.50 1.46 -3.02; Zn -1.66 2.55 -1.51; O -2.87 -0.23 -1.83; O -2.34 -2.51 0.51; O -0.35 2.92 1.87", "trapped_electrons'_Kohn–Sham_level_eV": {"r²SCAN": -0.39, "HSE06": -0.89, "DD-PBE0": -1.51, "HISS": -1.33, "HSE06, relaxed": -0.93}, "formation_energy_eV": {"r²SCAN": 3.14, "HSE06": 2.83, "DD-PBE0": 2.85, "HISS": 3.12, "HSE06, relaxed": 2.83}, "a_lower_form_one_hop_away": {"hop": "the vacancy moves", "barrier_in_r²SCAN_eV": 2.23, "formation_energy_eV": {"r²SCAN": 2.93, "HSE06": 2.66, "DD-PBE0": 2.67, "HISS": 3.03}}}], "level_(+2/0)_from_the_conduction_edge_eV": {"r²SCAN": 0.57, "HSE06": 0.4, "DD-PBE0": 0.11, "HISS": 0.04, "HSE06, relaxed": 0.36}, "that_level_with_the_lower_forms_one_hop_away_eV": {"r²SCAN": 0.47, "HSE06": 0.31, "DD-PBE0": 0.02, "HISS": 0.0}, "stable_charge_at_the_conduction_edge,_before_any_hop": {"r²SCAN": "+2", "HSE06": "+2", "DD-PBE0": "+2", "HISS": "+2", "HSE06, relaxed": "+2"}, "those_methods_agree_on_it": true, "levels_with_every_charge_at_the_chosen_site_eV": {"(+2/0)": {"r²SCAN": 0.23, "HSE06": 0.06, "DD-PBE0": -0.24, "HISS": -0.25, "HSE06, relaxed": 0.02}, "(+2/+1)": {"r²SCAN": 0.59, "HSE06": 0.47, "DD-PBE0": 0.18, "HISS": 0.19, "HSE06, relaxed": 0.43}, "(+1/0)": {"r²SCAN": -0.13, "HSE06": -0.35, "DD-PBE0": -0.65, "HISS": -0.69, "HSE06, relaxed": -0.39}}, "correlation_energy_U_there,_the_second_electron's_level_less_the_first's_eV": {"r²SCAN": -0.73, "HSE06": -0.82, "DD-PBE0": -0.83, "HISS": -0.89, "HSE06, relaxed": -0.82}, "notes": ["At charge +1, in r²SCAN, the highest filled level lies over the conduction edge or within 0.6 eV of it, so in a larger cell the band may take its electrons.", "In HISS, the other charge is the stable one after that hop."], "note_on_the_runs": "A run of rough relaxations has up to four, with the time of all and the steps of the longest.", "run_times": ["rough r²SCAN relaxations of a search, in our DFT code, 47 runs (161 to 162 atoms): 55 to 815 s each on 8 vCPUs (AMD EPYC, Intel Xeon).", "relaxations with a learned potential, and not DFT, 2 runs (161 atoms): 5 to 7 s each on one shared H100.", "r²SCAN relaxation and single point, in our DFT code, 7 runs (161 to 162 atoms): 139 to 431 s each on 8 vCPUs (AMD EPYC, AMD EPYC 9755, Intel Xeon).", "single points in HSE06, DD-PBE0, HISS, with the search for lower states, in our DFT code (161 atoms): 94 s on one H100.", "HSE06 relaxation and single point, in our DFT code (161 atoms): 22 s on one H100.", "rough r²SCAN relaxations of a search, in our DFT code, 10 runs (161 to 162 atoms): 243 to 1,587 s each on 4 vCPUs (AMD EPYC, Intel Xeon).", "single points in HSE06, DD-PBE0, HISS, with the search for lower states, in our DFT code, 4 runs (161 to 162 atoms): 34 to 127 s each on one H200.", "HSE06 relaxation and single point, in our DFT code, 4 runs (161 to 162 atoms): 19 to 58 s each on one H200.", "the molecule O₂ in each method, in our DFT code (2 atoms): 44 s on one H200.", "r²SCAN force constants by finite differences, in our DFT code (162 atoms): 194 s on 8 vCPUs (AMD EPYC).", "single points in r²SCAN, HSE06, DD-PBE0, HISS, with the search for lower states, in our DFT code (162 atoms): 109 s on one H200.", "single points in HSE06, with the search for lower states, in our DFT code (162 atoms): 41 s on one H200."]}